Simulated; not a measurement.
{"molecule": "Rh(C2H4)", "what": "How (ethylene)rhodium ionises, takes up an electron and breaks into ions, in the gas", "formula": "C2H4Rh", "ligands": {"C2H4": "ethylene"}, "about": "Each species is calculated as one molecule in vacuum, in its lowest form found. Molecules are chosen to fill series, and some have never been made.", "series": ["The ions of M(C2H4), in the gas", "The ions of RhL (L neutral), in the gas", "Ions by the loss of C2H4 from M(C2H4), in the gas", "Ions by the loss of L from RhL (L neutral), in the gas"], "method": {"program": "PySCF 2.15.1, with density fitting. Our own code converges most of its orbitals, by direct minimisation, moves the atoms, and does some of its sums in a faster order.", "structures": "Relaxed in ωB97X-D3(BJ) and def2-TZVP (def2-SVP on C and H past 12 atoms), with core potentials beyond Kr, and with diffuse s and p functions for an anion. Differences of its forces gave the harmonic vibrations. Hirshfeld's charges and spins rest on spherical, spin-restricted Hartree–Fock atoms in their ground configurations, with fractional fillings.", "search": "A neutral's shapes, conformers and spins were searched with the learned potential OrbMol-v2, and then with DFT. Each ion was relaxed in its likely spins, first in def2-SVP, from the neutral's structure, from forms that the potential proposed and, with up to 8 atoms, from stretched and bent ones. It's the lowest form that any start reached, even if its bonds changed. Other isomers weren't searched for, and may lie lower.", "energies": "Differences of single points on those structures, with all electrons and scalar relativity (X2C), in x2c-TZVPPall with diffuse s, p and d functions (on H, x2c-TZVPall with a diffuse s). Each electronic state is the lowest found in ωB97X-D3(BJ), and the other methods start from it. Open shells are unrestricted, and so is a singlet where that was found to lower it. The main method is ωB97M-V, whose VV10 term is added after convergence, and B2GP-PLYP is a double hybrid. Each species has the spin that is lowest in ωB97M-V, unless all three other functionals put another lower. PBE0, and r²SCAN more so, tend to spread a hole or an extra electron too widely, which makes such ions too stable. An anion counts only if it holds its electron, in ωB97M-V and at its own structure, since the energy of one that doesn't depends on the basis.", "CCSD(T)": "On BHandHLYP's determinant of the same state, in x2c-QZVPPall with diffuse s to f functions (on H, x2c-TZVPPall with diffuse s and p). The empty orbitals are cut to the natural ones with fillings over about 10⁻⁴, and MP2 adds the rest. The valence is correlated, with the outer core of groups 1 to 12 and the filled d shell of groups 13 and 14. It isn't extrapolated to a complete basis.", "shared_terms": "Every method's value includes the same spin–orbit shift, from two-component X2C with Boettger's screening, in a split-valence basis, with 30% exact and 70% non-collinear Slater exchange, whose spin part is scaled where a transition metal's spin would otherwise change. In tests that scaling itself lowered a state by up to 0.14 eV (2% of an ionisation energy), and which states had it isn't recorded. The shift can also miss much of a degenerate level's lowering, which matters most in small radicals of heavy metals. Adiabatic values and thresholds are for 0 K, with the same unscaled zero-point energies. Vertical ones have none. An affinity is positive where the anion lies below the neutral.", "neutrals_whose_search_was_refined_in_PBE0-D3(BJ)_in_dft": ["C2H4"]}, "checks_against_measurements": ["On 24 measured vertical ionisation energies of transition metals' compounds (d⁰ and d¹⁰ halides and oxides, metallocenes and two carbonyls), ωB97M-V is off by a mean of 0.22 eV (2.3%), which passes the limit of 5% that was set beforehand, as do its trends. It had no case like this one, so this counts as unchecked.", "On 23 measured adiabatic ionisation energies of transition metals' compounds (small oxides, carbonyls, Cp compounds and three monofluorides), ωB97M-V is off by a mean of 0.22 eV (2.9%), which passes the limit of 5% that was set beforehand, as do its trends. It had no case like this one, so this counts as unchecked.", "On 36 measured adiabatic electron affinities of transition metals' compounds (mostly oxides and carbonyls, with only two halides), ωB97M-V is off by a mean of 0.20 eV (9.8%), which passes the limit of 12% that was set beforehand, as do its trends. It had no case like this one, so this counts as unchecked.", "On 14 measured vertical detachment energies (two thirds of them of metal halides' closed-shell anions), ωB97M-V is off by a mean of 0.13 eV (2.7%), but that is too few to judge. It gave no value for 1 more. Its mean signed error is -2.0%, and its largest is 0.22 eV. Its differences between related molecules are 17% off, and 5 of the 5 that are clearly not zero have the right sign. The other methods' mean errors are PBE0-D3(BJ) 11.1% on 14, r²SCAN-D4 15.0% on 14, B2GP-PLYP-D3(BJ) 5.4% on 14, CCSD(T) 1.2% on 14.", "On 16 measured thresholds of dissociative ionisation (of halomethanes, three hydrides and three carbonyls), ωB97M-V is off by a mean of 0.25 eV (2.1%), which passes the limit of 3% that was set beforehand, as do its trends. It had no case like this one, so this counts as unchecked.", "Vertical affinities and the other thresholds have no check of their own."], "check_of_the_search": "120 of these molecules, of up to 25 atoms, were drawn at random and calculated again from other starts, with twice the search. Of 63 main-group ones, 59 kept their ionisation energies and adiabatic affinity within 0.05 eV (about 0.5% of an ionisation energy), and in 1 a value changed by over 0.2 eV or only one search found the ion. Of 57 with a transition metal, 54 kept their ionisation energies and adiabatic affinity within 0.05 eV (about 0.5% of an ionisation energy), and in none a value changed by over 0.2 eV or only one search found the ion.", "check_in_a_second_code": "Psi4 1.11 repeated ωB97M-V's single points for 56 small molecules drawn at random, from its own first guess and with no search for the electronic state. Of 99 adiabatic ionisation energies and affinities, 88 agree within 0.02 eV (about 0.2% of an ionisation energy, or 1% of an affinity), and 9 differ by over 0.1 eV. In 8 of those Psi4's total energies are the higher, as they would be if it stopped in a higher state. The median difference is 0.3 meV. ", "doubts": ["One determinant may give only part of the spin–orbit lowering of the free Rh, so thresholds that produce it may be too high.", "One determinant may give only part of the spin–orbit lowering of the free Rh⁺, so thresholds that produce it may be too high.", "One determinant may give only part of the spin–orbit lowering of the free Rh⁻, so thresholds that produce it may be too high.", "Some of these results are doubtful; see the notes after them."], "ionisation": {"vertical_ionisation_energy": {"eV": {"ωB97M-V": 7.21, "PBE0-D3(BJ)": 7.19, "r²SCAN-D4": 7.21, "B2GP-PLYP-D3(BJ)": 7.32, "CCSD(T)": 7.29}, "agreement": "They agree on its sign, and span 0.13 eV (2% of ωB97M-V's).", "of_which_eV": {"spin–orbit": 0.0}}, "adiabatic_ionisation_energy": {"eV": {"ωB97M-V": 7.02, "PBE0-D3(BJ)": 7.1, "r²SCAN-D4": 7.17, "B2GP-PLYP-D3(BJ)": 7.2, "CCSD(T)": 7.19}, "agreement": "They agree on its sign, and span 0.18 eV (3% of ωB97M-V's).", "of_which_eV": {"zero-point": 0.03, "spin–orbit": 0.0}}, "the_ion's_relaxation_from_the_neutral's_structure_in_ωB97M-V_eV": -0.21, "the_orbital_that_is_emptied_in_ωB97M-V": {"percent_on": {"Rh 4d": 98}, "rms_radius_Å": 1.0, "without_that_electron_it_is_a": "triplet"}}, "attachment": {"vertical_electron_affinity": {"eV": {"ωB97M-V": 0.27, "PBE0-D3(BJ)": 0.42, "r²SCAN-D4": 0.61, "B2GP-PLYP-D3(BJ)": 0.26, "CCSD(T)": 0.51}, "agreement": "They agree on its sign, and span 0.35 eV (130% of ωB97M-V's).", "of_which_eV": {"spin–orbit": -0.03}}, "adiabatic_electron_affinity": {"eV": {"ωB97M-V": 0.3, "PBE0-D3(BJ)": 0.46, "r²SCAN-D4": 0.66, "B2GP-PLYP-D3(BJ)": 0.29, "CCSD(T)": 0.55}, "agreement": "They agree on its sign, and span 0.37 eV (123% of ωB97M-V's).", "of_which_eV": {"zero-point": 0.02, "spin–orbit": -0.03}}, "anion's_vertical_detachment_energy": {"eV": {"ωB97M-V": 0.3, "PBE0-D3(BJ)": 0.45, "r²SCAN-D4": 0.64, "B2GP-PLYP-D3(BJ)": 0.28, "CCSD(T)": 0.54}, "agreement": "They agree on its sign, and span 0.36 eV (120% of ωB97M-V's).", "of_which_eV": {"spin–orbit": -0.03}}, "the_ion's_relaxation_from_the_neutral's_structure_in_ωB97M-V_eV": -0.01, "the_extra_electron's_orbital_in_the_relaxed_anion_in_ωB97M-V": {"percent_on": {"Rh 5s": 68, "Rh 4d": 20, "beyond the free atoms' filled and partly filled shells": 9}, "rms_radius_Å": 2.6, "note": "One of the two states is a broken-symmetry singlet, which can make this orbital too local.", "without_that_electron_it_is_a": "doublet"}}, "breaking": {"a_threshold_is": "The least energy that an electron has to bring, for two parts at rest in their lowest forms. An ion can appear later than that, since no barrier or rate of breaking is calculated, and attachment happens only at the molecule's resonances, which aren't calculated either. A negative threshold means that the step gives out energy. To break a bond into neutrals or an ion pair, an electron usually has to excite the molecule first, which can take several eV more than the energy given. Only the breaks that are listed were calculated, and another, such as one within a ligand or the loss of H2 or HX, may need less.", "breaks": [{"parts": [{"species": "Rh", "name": "rhodium atom", "spins": {"Rh": "quartet", "Rh⁺": "triplet", "Rh⁻": "triplet"}, "in_ωB97M-V_eV": {"adiabatic ionisation energy": 7.11, "adiabatic electron affinity": 1.0}}, {"species": "C2H4", "name": "ethylene", "spins": {"C2H4": "singlet", "C2H4⁺": "doublet"}, "in_ωB97M-V_eV": {"adiabatic ionisation energy": 10.23}, "notes": ["No form of C2H4⁻ was found that holds its electron and lies less than 1 eV above C2H4, in ωB97X-D3(BJ) and without zero-point energy."]}], "thresholds": [{"bond dissociation energy at 0 K": "Rh(C2H4) → Rh + C2H4", "eV": {"ωB97M-V": 1.83, "PBE0-D3(BJ)": 1.79, "r²SCAN-D4": 1.91, "B2GP-PLYP-D3(BJ)": 1.87, "CCSD(T)": 1.79}, "agreement": "They agree on its sign, and span 0.12 eV (7% of ωB97M-V's).", "of_which_eV": {"zero-point": -0.04, "spin–orbit": -0.01}}, {"dissociative ionisation": "e⁻ + Rh(C2H4) → Rh⁺ + C2H4 + 2 e⁻", "eV": {"ωB97M-V": 8.94, "PBE0-D3(BJ)": 9.32, "r²SCAN-D4": 9.62, "B2GP-PLYP-D3(BJ)": 9.27, "CCSD(T)": 9.22}, "agreement": "They agree on its sign, and span 0.68 eV (8% of ωB97M-V's).", "of_which_eV": {"zero-point": -0.04, "spin–orbit": -0.01}, "dissociation_energy_of_Rh(C2H4)⁺_into_these_in_ωB97M-V_eV": 1.91}, {"dissociative ionisation": "e⁻ + Rh(C2H4) → Rh + C2H4⁺ + 2 e⁻", "eV": {"ωB97M-V": 12.06, "PBE0-D3(BJ)": 12.0, "r²SCAN-D4": 12.08, "B2GP-PLYP-D3(BJ)": 12.15, "CCSD(T)": 12.25}, "agreement": "They agree on its sign, and span 0.25 eV (2% of ωB97M-V's).", "of_which_eV": {"zero-point": -0.1, "spin–orbit": -0.01}, "dissociation_energy_of_Rh(C2H4)⁺_into_these_in_ωB97M-V_eV": 5.04}, {"dissociative attachment": "e⁻ + Rh(C2H4) → Rh⁻ + C2H4", "eV": {"ωB97M-V": 0.83, "PBE0-D3(BJ)": 0.88, "r²SCAN-D4": 0.9, "B2GP-PLYP-D3(BJ)": 0.9, "CCSD(T)": 0.65}, "agreement": "They agree on its sign, and span 0.25 eV (30% of ωB97M-V's).", "of_which_eV": {"zero-point": -0.04, "spin–orbit": -0.02}, "dissociation_energy_of_Rh(C2H4)⁻_into_these_in_ωB97M-V_eV": 1.12}, {"ion pair": "e⁻ + Rh(C2H4) → Rh⁻ + C2H4⁺ + e⁻", "eV": {"ωB97M-V": 11.06, "PBE0-D3(BJ)": 11.09, "r²SCAN-D4": 11.07, "B2GP-PLYP-D3(BJ)": 11.18, "CCSD(T)": 11.12}, "agreement": "They agree on its sign, and span 0.12 eV (1% of ωB97M-V's).", "of_which_eV": {"zero-point": -0.1, "spin–orbit": -0.02}}]}], "notes": ["In ωB97M-V the lowest dissociative ionisation here is e⁻ + Rh(C2H4) → Rh⁺ + C2H4 + 2 e⁻, at 8.94 eV. It's the lowest in the other methods too."]}, "structures": [{"species": "Rh(C2H4)", "spin": "doublet", "⟨S²⟩_in_ωB97M-V": 0.75, "spins_relaxed": ["doublet", "quartet"], "starts_relaxed": {"by the learned potential": 46, "by DFT": 10}, "in_ωB97X-D3(BJ)": {"parts": [{"part": "Rh", "count": 1, "Hirshfeld_charge_e": 0.21, "Hirshfeld_spin": 1.0}, {"part": "C2H4", "count": 1, "distances_Å": {"Rh–C": [2.064, 2.064]}, "Hirshfeld_charge_e": -0.21, "Hirshfeld_spin": -0.01}], "zero_point_energy_eV": 1.438, "harmonic_wavenumbers_cm⁻¹": "419 472 642 810 836 962 1004 1216 1221 1471 1538 3111 3121 3173 3199", "atoms_Å": "Rh 0.000 0.000 0.000; C 1.798 0.912 -0.441; C 0.986 1.783 0.328; H 1.921 1.085 -1.509; H 2.641 0.402 0.022; H 1.208 1.944 1.381; H 0.485 2.623 -0.149"}}, {"species": "Rh(C2H4)⁺", "spin": "triplet", "⟨S²⟩_in_ωB97M-V": 2.0, "spins_relaxed": ["singlet", "triplet"], "electronic_energies_of_other_low_spins_over_this_one_eV": {"singlet": {"ωB97M-V": 0.3, "PBE0-D3(BJ)": 0.32, "r²SCAN-D4": 0.37, "B2GP-PLYP-D3(BJ)": 0.37, "note": "This is a mixture of spins (⟨S²⟩ is 0.90 in ωB97M-V), so the pure singlet's gap may differ much. It's probably about twice as large."}}, "starts_relaxed": {"by the learned potential": 32, "by DFT": 6}, "in_ωB97X-D3(BJ)": {"parts": [{"part": "Rh", "count": 1, "Hirshfeld_charge_e": 0.76, "Hirshfeld_spin": 1.92}, {"part": "C2H4", "count": 1, "distances_Å": {"Rh–C": [2.202, 2.202]}, "Hirshfeld_charge_e": 0.24, "Hirshfeld_spin": 0.07}], "zero_point_energy_eV": 1.464, "harmonic_wavenumbers_cm⁻¹": "312 370 554 835 1036 1056 1059 1235 1321 1474 1600 3138 3149 3228 3246", "atoms_Å": "Rh 0.000 0.000 0.000; C 1.892 1.038 -0.439; C 1.106 1.878 0.311; H 1.928 1.127 -1.522; H 2.667 0.435 0.029; H 1.243 1.958 1.386; H 0.504 2.649 -0.164"}}, {"species": "Rh(C2H4)⁻", "spin": "singlet", "⟨S²⟩_in_ωB97M-V": 0.53, "spins_relaxed": ["singlet", "triplet"], "electronic_energies_of_other_low_spins_over_this_one_eV": {"triplet": {"ωB97M-V": 0.23, "PBE0-D3(BJ)": 0.2, "r²SCAN-D4": 0.32, "B2GP-PLYP-D3(BJ)": 0.14}}, "starts_relaxed": {"by the learned potential": 28, "by DFT": 7}, "in_ωB97X-D3(BJ)": {"parts": [{"part": "Rh", "count": 1, "Hirshfeld_charge_e": -0.51, "Hirshfeld_spin": 0.06}, {"part": "C2H4", "count": 1, "distances_Å": {"Rh–C": [2.033, 2.033]}, "Hirshfeld_charge_e": -0.49, "Hirshfeld_spin": -0.06}], "zero_point_energy_eV": 1.414, "harmonic_wavenumbers_cm⁻¹": "480 481 643 777 797 913 976 1173 1213 1454 1521 3058 3072 3114 3136", "atoms_Å": "Rh 0.000 0.000 0.000; C 1.562 1.029 -0.796; C 1.073 1.684 0.384; H 1.356 1.463 -1.777; H 2.513 0.494 -0.759; H 0.499 2.608 0.289; H 1.656 1.639 1.306"}}], "notes_on_the_results": {"doubts": ["In ωB97M-V, Rh(C2H4)⁻ is a mixture of spins (⟨S²⟩ is 0.53, against 0.00 for a pure singlet), and no energy is corrected for that.", "The doublet of Rh lies too close to its quartet to be sure of its spin.", "In ωB97M-V, Rh(C2H4)⁻ at the neutral's structure is a mixture of spins (⟨S²⟩ is 0.61, against 0.00 for a pure singlet), and no energy is corrected for that."]}, "run_times": ["search over shapes, conformers and spins, with the learned potential OrbMol-v2 (7 atoms): 22 s on 4 vCPUs (AMD EPYC).", "ωB97X-D3(BJ) relaxations of a neutral species, with its vibrations, and its single points in four functionals and with spin–orbit coupling, and its ions at that structure, its Hartree–Fock orbitals and its dipole in small fields, in PySCF, 3 runs (1 to 7 atoms): 58 to 1,003 s each on 4 vCPUs (AMD EPYC).", "CCSD(T) in a quadruple-zeta basis, in PySCF, 6 runs (7 atoms): 193 to 689 s each on 8 vCPUs (AMD EPYC, Intel Xeon).", "search over the ions' shapes, conformers and spins, with the learned potential OrbMol-v2, 2 runs (6 to 7 atoms): 25 to 35 s each on 4 vCPUs (AMD EPYC).", "ωB97X-D3(BJ) relaxations of a cation, with its vibrations, and its single points in four functionals and with spin–orbit coupling, in PySCF, 3 runs (1 to 7 atoms): 38 to 447 s each on 4 vCPUs (AMD EPYC).", "ωB97X-D3(BJ) relaxations of an anion, with its vibrations, and its single points in four functionals and with spin–orbit coupling, in PySCF, 2 runs (1 to 7 atoms): 69 to 612 s each on 4 vCPUs (AMD EPYC).", "CCSD(T) in a quadruple-zeta basis, in PySCF, 5 runs (1 to 6 atoms): 15 to 63 s each on 4 vCPUs (AMD EPYC).", "ωB97X-D3(BJ) relaxations of an anion, in PySCF (6 atoms): 246 s on 4 vCPUs (Intel Xeon).", "a repeat of two charges' ωB97M-V single points, for the orbital between them, in PySCF, 2 runs (7 atoms): 50 to 56 s each on 4 vCPUs (AMD EPYC)."]}